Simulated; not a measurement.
{"formula": "Bi2MoO6", "space_group": "P2_1/c", "property": "formation and cohesive energy", "units": {"formation energy": "eV per atom", "cohesive energy": "eV per atom"}, "notes": ["These energies are for 0 K, without zero-point motion, and without spin–orbit coupling unless their method names it.", "The starting structure is a measured one from the Crystallography Open Database, with 144 atoms in the primitive cell.", "The ground states with a U are in PBE+U (U = 4.38 eV on Mo).", "A method without structure_from relaxed the crystal itself. Its time sums all of its runs on this crystal, with any search of magnetic orders. A method with structure_from starts from that ground state, whose runs its time leaves out, and so does one with relaxed_again_from, which then relaxes the crystal by its own method. Runs on elements and free atoms, which many crystals share, are mostly left out too. Machines differ, so like runs' times can differ severalfold. K-points are counted before symmetry."], "caution": "Some of these results are doubtful; see the notes after them.", "calculated": {"the local density approximation": [{"method": "LDA", "program": "dft", "notes": ["Its PAW files were made for PBE, and in tests two programs' LDA formation energies typically differed by 0.01 eV per atom, and by 0.02 in oxides."], "values": {"formation energy": -1.88}, "vCPU_hours": 7.2, "longest_run": "LDA single point with band energies (144 atoms, 6 k-points, bands at 49 k-points): 10 min on 16 vCPUs (Intel Xeon)"}], "GGAs": [{"method": "BLYP", "program": "dft", "caution": "Some of these results are doubtful; see the notes after them.", "values": {"formation energy": -1.708}, "vCPU_hours": 6.6, "longest_run": "BLYP relaxation (144 atoms, 6 k-points, 27 steps): 7.8 min on 16 vCPUs (Intel Xeon)"}, {"method": "PBE", "program": "dft", "values": {"formation energy": -1.625}, "vCPU_hours": 8.6, "longest_run": "PBE single point with band energies (144 atoms, 6 k-points, bands at 45 k-points): 7.2 min on 16 vCPUs (Intel Xeon)"}, {"method": "PBEsol", "program": "dft", "values": {"formation energy": -1.66}, "vCPU_hours": 5.9, "longest_run": "PBEsol relaxation (144 atoms, 6 k-points, 11 steps): 8.1 min on 16 vCPUs (Intel Xeon)"}, {"method": "revPBE", "program": "dft", "caution": "Some of these results are doubtful; see the notes after them.", "values": {"formation energy": -1.514}, "vCPU_hours": 13, "longest_run": "revPBE relaxation, unconverged (144 atoms, 6 k-points, 30 steps): 28 min on 16 vCPUs (AMD EPYC)"}, {"method": "RPBE", "program": "dft", "caution": "Some of these results are doubtful; see the notes after them.", "values": {"formation energy": -1.52}, "vCPU_hours": 7.3, "longest_run": "RPBE relaxation (144 atoms, 6 k-points, 28 steps): 11 min on 16 vCPUs (Intel Xeon)"}], "GGAs with dispersion forces": [{"method": "PBE+D3", "program": "dft", "caution": "Some of these results are doubtful; see the notes after them.", "values": {"formation energy": -1.672}, "vCPU_hours": 5.8, "longest_run": "PBE+D3 relaxation (144 atoms, 28 k-points, 2 steps): 5.8 min on 16 vCPUs (Intel Xeon)"}, {"method": "revPBE+D3", "program": "dft", "caution": "Some of these results are doubtful; see the notes after them.", "values": {"formation energy": -1.597}, "vCPU_hours": 6.5, "longest_run": "revPBE+D3 relaxation (144 atoms, 28 k-points, 3 steps): 6.4 min on 16 vCPUs (Intel Xeon)"}], "meta-GGAs": [{"method": "r²SCAN", "program": "dft", "values": {"formation energy": -1.738, "cohesive energy": 4.76}, "vCPU_hours": 11, "longest_run": "r²SCAN single point with band energies (144 atoms, 6 k-points, bands at 45 k-points): 11 min on 16 vCPUs (AMD EPYC)"}, {"method": "r²SCAN+D3", "program": "dft", "caution": "Some of these results are doubtful; see the notes after them.", "values": {"formation energy": -1.764}, "vCPU_hours": 5.7, "longest_run": "r²SCAN+D3 single point with band energies (144 atoms, 6 k-points, bands at 28 k-points): 5.7 min on 16 vCPUs (Intel Xeon)"}, {"method": "r²SCAN+D4", "program": "dft", "values": {"formation energy": -1.783}, "vCPU_hours": 7.2, "longest_run": "r²SCAN+D4 relaxation (144 atoms, 28 k-points, 2 steps): 7.6 min on 16 vCPUs (Intel Xeon)"}, {"method": "r²SCAN+rVV10", "program": "dft", "values": {"formation energy": -1.781, "cohesive energy": 4.91}, "vCPU_hours": 8.9, "longest_run": "r²SCAN+rVV10 single point with band energies (144 atoms, 6 k-points, bands at 27 k-points): 8.1 min on 16 vCPUs (Intel Xeon)"}, {"method": "r²SCAN+rVV10, corrected for spin–orbit coupling", "program": "dft", "structure_from": "r²SCAN+rVV10", "spin_orbit_shift_from": {"formation energy": "r²SCAN+rVV10+SOC"}, "values": {"formation energy": -1.677}, "vCPU_hours": 5.6, "longest_run": "r²SCAN+rVV10+SOC single point with band energies (144 atoms, 4 k-points, bands at 13 k-points): 21 min on 16 vCPUs (Intel Xeon)"}, {"method": "r²SCAN, corrected for spin–orbit coupling", "program": "dft", "structure_from": "r²SCAN", "spin_orbit_shift_from": {"formation energy": "r²SCAN+SOC"}, "values": {"formation energy": -1.632}, "vCPU_hours": 4.9, "longest_run": "r²SCAN+SOC single point with band energies (144 atoms, 4 k-points, bands at 14 k-points): 18 min on 16 vCPUs (Intel Xeon)"}], "functionals with a Hubbard U": [{"method": "PBE+U", "program": "dft", "is_fitted_to_such_measurements": true, "notes": ["The reference energies of O₂, F₂, Cl₂ and each metal with a U, and most values of U, were fitted to measured formation enthalpies, which may have included this crystal's."], "values": {"formation energy": -1.788}, "vCPU_hours": 14, "longest_run": "PBE+U single point with band energies (144 atoms, 20 k-points, bands at 36 k-points): 9.7 min on 16 vCPUs (Intel Xeon)"}], "hybrid functionals": [{"method": "B3LYP", "program": "dft", "caution": "Some of these results are doubtful; see the notes after them.", "values": {"formation energy": -1.694}, "vCPU_hours": 17, "longest_run": "B3LYP relaxation (144 atoms, 2 k-points, 17 steps): 15 min on 32 vCPUs (Intel Xeon)"}, {"method": "HSE06", "program": "dft", "values": {"formation energy": -1.555}, "vCPU_hours": 18, "longest_run": "HSE06 relaxation (144 atoms, 2 k-points, 13 steps): 8.9 min on 32 vCPUs (Intel Xeon)"}, {"method": "HSE06+D3", "program": "dft", "caution": "Some of these results are doubtful; see the notes after them.", "values": {"formation energy": -1.58}, "vCPU_hours": 12, "longest_run": "HSE06+D3 relaxation (144 atoms, 2 k-points, 12 steps): 6.5 min on 32 vCPUs (Intel Xeon)"}, {"method": "HSEsol", "program": "dft", "values": {"formation energy": -1.597}, "vCPU_hours": 153, "longest_run": "HSEsol relaxation (144 atoms, 2 k-points, 16 steps): 4.0 h on 32 vCPUs (Intel Xeon)"}, {"method": "PBE0", "program": "dft", "values": {"formation energy": -1.571}, "vCPU_hours": 16, "longest_run": "PBE0 relaxation (144 atoms, 2 k-points, 13 steps): 6.8 min on 32 vCPUs (AMD EPYC)"}, {"method": "r²SCAN0", "program": "dft", "values": {"formation energy": -1.64}, "vCPU_hours": 14, "longest_run": "r²SCAN0 relaxation (144 atoms, 2 k-points, 12 steps): 6.8 min on 32 vCPUs (AMD EPYC)"}, {"method": "r²SCANh", "program": "dft", "values": {"formation energy": -1.697}, "vCPU_hours": 14, "longest_run": "r²SCANh relaxation (144 atoms, 2 k-points, 12 steps): 7.6 min on 32 vCPUs (Intel Xeon)"}, {"method": "HSE06, corrected for spin–orbit coupling", "program": "dft", "structure_from": "HSE06", "spin_orbit_shift_from": {"formation energy": "r²SCAN+SOC"}, "values": {"formation energy": -1.45}, "vCPU_hours": 24, "longest_run": "HSE06+SOC single point with band energies (144 atoms, 3 k-points, bands at 3 k-points): 40 min on 32 vCPUs (AMD EPYC)"}]}, "notes_on_the_results": {"notes_on_several_methods": [{"methods": ["BLYP", "revPBE", "RPBE", "B3LYP"], "note": "Its relaxation moved far from the starting structure, so its bonding may differ from the real crystal's."}, {"methods": ["PBE+D3", "revPBE+D3", "r²SCAN+D3", "HSE06+D3"], "note": "D3's coefficients change steeply with this crystal's size, which may have given it a false cell, energy, modulus or magnetic order."}]}}